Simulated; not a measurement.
{"formula": "Na4VO4(OH)", "space_group": "Pnma", "property": "refractive index and optical absorption", "method": {"name": "r²SCAN by independent particles, moved to HSE06's gap, without excitons, local fields, phonons or spin–orbit coupling", "program": "dft", "known_error": "In our tests on 54 crystals with direct gaps over 1.2 eV, it missed the refractive index measured below the gap by 3% on average, while Abbe numbers were about a quarter too high, and absorption near the edge was often only half the measured."}, "notes": ["The onsets share the error of HSE06's gap. In our tests on 35 oxides of early transition metals to which it gave over 4 eV, HSE06's gap was always wider than the measured one, mostly an edge of absorption, by 1.0 eV on average.", "Coordinates of k are in the reciprocal axes of the conventional cell.", "The remaining notes are on the crystal's structure and ground state.", "In a chromate or an alkali metal's vanadate, the gap in r²SCAN can be too wide, as four were by 15 to 23% in our tests."], "values": {"refractive_index_at_long_wavelengths": 1.69, "electronic_permittivity": 2.84, "refractive_index_at_589_nm": 1.72, "refractive_index_at_589_nm_by_polarisation": {"along a": 1.71, "along b": 1.72, "along c": 1.72}, "birefringence_at_long_wavelengths": 0.009, "birefringence_at_589_nm": 0.009, "abbe_number": 32, "onset_of_direct_absorption_at_1_per_μm_eV": 5.73, "onset_above_band_gap_eV": 0.04, "onset_of_direct_absorption_at_10_per_μm_eV": 5.79, "direct_absorption_at_589_nm_per_μm": 0, "efficiency_of_an_ideal_solar_cell_0.5_μm_thick_by_direct_absorption_percent": 0.0}, "structure": {"cell": {"a": 8.913, "b": 7.411, "c": 8.258}, "sites": [["Na", "4a", 0, 0, 0], ["Na", "4c", 0.1271, 0.25, 0.2567], ["Na", "8d", 0.1277, 0.5138, 0.6527], ["V", "4c", 0.3624, 0.25, 0.8512], ["O", "4c", 0.0159, 0.25, 0.5207], ["O", "4c", 0.2052, 0.25, 0.9689], ["O", "4c", 0.3817, 0.25, 0.3447], ["O", "8d", 0.1291, 0.5601, 0.234], ["H", "4c", 0.3304, 0.25, 0.4474]], "relaxed_in": "r²SCAN", "starting_structure": "a calculated one from the Materials Project"}, "ground_state": {"method": "r²SCAN", "program": "dft", "energy_above_hull_meV_per_atom": 0, "magnetic_order": "none"}, "notes_on_the_results": {"notes": ["Every transition is moved up by 1.30 eV, which makes the least direct gap 5.71 eV, as in HSE06. The band gap in HSE06 is 5.69 eV, and without phonons nothing is absorbed between the two.", "The transition across r²SCAN's least direct gap, at a point near k = (0.04, 0.39, 0), is forbidden or nearly so: its Kane energy 2|p|²/m is under 0.01 eV. The first transition at that point whose mean Kane energy is 1 eV or more lies 0.43 eV higher. But absorption is strong just above that gap, so the transition across the least direct gap doesn't describe the edge.", "The polarisations' onsets lie close together: their spread, from where one reaches 1 per μm to where all do, is 0.06 eV.", "Up to 13 eV, the mean ε₂, smoothed by 0.1 eV, has peaks of 4.0 at 6.1 eV, 3.8 at 7.6 eV, 4.6 at 9.0 eV and 3.3 at 9.8 eV."]}, "run_times": {"this_property": ["HSE06 single point with band energies (44 atoms, 3×3×3 k-mesh, bands at 10 k-points): 41 s on 32 vCPUs (AMD EPYC).", "r²SCAN single point with independent-particle optics (44 atoms, 36 k-points, 18-point k-mesh for the optics, 302 bands, k·p interpolation between the k-points): 50 s on 16 vCPUs (AMD EPYC).", "r²SCAN single point with independent-particle optics (44 atoms, 36 k-points, 1 k-point for the optics, 92 empty bands): 23 s on 16 vCPUs (AMD EPYC).", "Together these used 41 vCPU-minutes."]}}